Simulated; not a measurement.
{"formula": "Ca2Ag3Zn2", "space_group": "C2/m", "property": "electric field gradients and quadrupole couplings", "method": {"name": "r²SCAN", "program": "dft", "known_error": "In our tests on 74 crystals, 83 quadrupole couplings of various elements lay typically 10% from the measured ones, and within 25% four times in five, though small ones can be far off."}, "notes": ["The gradients are for atoms at rest. Vzz is the tensor's principal value of largest size. A coupling is the size of eQVzz/h, for the isotope's tabulated quadrupole moment Q (Stone, IAEA, INDC(NDS)-0833, 2021). A site's number counts its element's sites in the structure's order."], "caution": "Some of these results are doubtful; see the notes after them.", "values": {"sites": {"Ca": {"Vzz_1e21_V_per_m2": 0.98, "asymmetry": 0.11, "isotope": "43Ca", "quadrupole_coupling_size_MHz": 0.962, "highest_NQR_line_MHz": 0.206}, "Ag1": {"Vzz_1e21_V_per_m2": 8.67, "asymmetry": 0.87}, "Ag2": {"Vzz_1e21_V_per_m2": -5.0, "asymmetry": 0.29}, "Zn": {"Vzz_1e21_V_per_m2": 5.41, "asymmetry": 0.08, "Vzz_axis": "towards a neighbouring Ca", "isotope": "67Zn", "quadrupole_coupling_size_MHz": 16.0, "highest_NQR_line_MHz": 4.78}}}, "structure": {"cell": {"a": 10.424, "b": 4.215, "c": 7.259, "beta": 112.92}, "sites": [["Ca", "4i", 0.3639, 0, 0.2371], ["Ag", "2a", 0, 0, 0], ["Ag", "4i", 0.1304, 0, 0.4355], ["Zn", "4i", 0.356, 0, 0.7895]], "relaxed_in": "r²SCAN", "starting_structure": "a calculated one from the Alexandria database"}, "ground_state": {"method": "r²SCAN", "program": "dft", "energy_above_hull_meV_per_atom": 27, "magnetic_order": "none"}, "notes_on_the_results": {"notes": ["At Ca, Ag1 and Ag2, a coarser mesh of k-points may change the gradient by up to a quarter, or by 0.04 × 10²¹ V/m² where it is small.", "Where the asymmetry is near 1, Vzz's sign and axis say little."]}, "run_times": {"this_property": ["r²SCAN single point with electric field gradients, 2 runs (7 atoms): 18 s (1,323 k-points) and 36 s (2,800 k-points) on 16 vCPUs (AMD EPYC)."]}}